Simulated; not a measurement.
{"formula": "PbVO3Cl", "space_group": "Pnma", "property": "relaxed structure and ground state", "method": {"name": "vdW-DF3-opt2", "program": "VASP 6.6.1", "in_general": "The crystal is relaxed with density functional theory in VASP, a plane-wave PAW code, using vdW-DF3-opt2, a nonlocal van der Waals functional, with spin. DFT starts from a learned potential's guess (PET-MAD or PET-OMat) where that lies near the starting structure, and from the starting structure too where the guess goes far. A few collinear magnetic orders are tried wherever a moment survives, and the relaxation keeps the starting symmetry unless such an order lowers it. All this is at 0 K, for perfectly ordered crystals, without zero-point energy, spin–orbit coupling or a Hubbard U. VASP gives the energies, forces and stresses, and our own optimiser moves the atoms and the cell, with the stress corrected for the finite cutoff.", "caveats": ["Spin–orbit coupling, which is left out, may narrow this gap. In our tests on 186 insulators with lead, pooled over methods from PBE and r²SCAN to hybrids and G₀W₀, it took 0.3 eV off the gap in the median, and up to 1.4."]}, "structure": {"cell": {"a": 10.068, "b": 5.27, "c": 7.141}, "sites": [["Pb", "4c", 0.1738, 0.25, 0.1032], ["V", "4c", 0.0274, 0.25, 0.569], ["O", "4c", 0.1393, 0.25, 0.7325], ["O", "8d", 0.0895, 0.0063, 0.3878], ["Cl", "4c", 0.3941, 0.25, 0.445]], "relaxed_in": "vdW-DF3-opt2", "starting_structure": "a measured one from the Crystallography Open Database", "before_relaxation": {"space_group": "Pnma", "cell": {"a": 10.022, "b": 5.287, "c": 7.171}, "sites": [["Pb", "4c", 0.1701, 0.25, 0.1154], ["V", "4c", 0.0274, 0.25, 0.5681], ["O", "4c", 0.1401, 0.25, 0.7284], ["O", "8d", 0.0892, 0.0084, 0.3867], ["Cl", "4c", 0.3951, 0.25, 0.447]]}}, "values": {"volume_Å3_per_atom": 15.79, "density_g_per_cm3": 5.99, "formation_energy_eV_per_atom": -2.062, "band_gap_eV": 2.02, "least_direct_gap_eV": 2.13, "magnetic_order": "none"}, "measured": ["Measured at 153 K: a = 10.022 Å, b = 5.287 Å and c = 7.171 Å (Sahin and Emirdag-Eanes, Zeitschrift für Kristallographie - New Crystal Structures 222, 159, 2007; COD 8102966). The relaxed volume is 0.3% smaller. In the measured cell, the relaxed fractional coordinates put every atom within 0.10 Å of its measured place."], "notes_on_the_results": {"notes": ["Relaxed PbVO₃Cl: space group Pnma, 24 atoms in the primitive cell, 15.79 Å³ per atom, 5.99 g/cm³", "Neighbours: Pb has 3 O (2 at 2.55 and 1 at 2.67 Å) and 4 Cl (1 at 2.84, 2 at 2.95 and 1 at 3.30 Å) [4 more O at 3.14 to 3.37 Å]. V has 5 O (1 at 1.62, 2 at 1.82 and 2 at 1.93 Å) [VO₅ square pyramid]. O1 has 1 V at 1.62 Å and 1 Pb at 2.67 Å (V–O–Pb 143°). O2 has 2 V at 1.82 and 1.93 Å (100° apart) and 1 Pb at 2.55 Å. Cl has 4 Pb (1 at 2.84, 2 at 2.95 and 1 at 3.30 Å). The shortest V–V distance is 2.87 Å and Pb–V 3.64 Å.", "The strongest bonds, judged by their lengths, form layers, and the shortest contact between those is Pb–O at 3.14 Å.", "DFT ends in this structure both from the starting structure and from a learned potential's guess.", "Formation energy: −2.062 eV per atom, from fcc Pb (space group Fm-3m), bcc V (space group Im-3m), O₂ molecules and Cl₂ molecules.", "Magnetism: no moments survive from a start with parallel spins.", "Band gap (vdW-DF3-opt2): 2.02 eV, indirect, from a point near k = (0.26, 0, 0) to the zone-boundary point k = (0.5, 0, 0.5). The least direct gap is 2.13 eV, at a point near k = (0.13, 0, 0). Spin–orbit coupling, which is left out, may narrow this gap. In our tests on 186 insulators with lead, pooled over methods from PBE and r²SCAN to hybrids and G₀W₀, it took 0.3 eV off the gap in the median, and up to 1.4. Here k is in the reciprocal axes of the conventional cell."]}, "run_times": {"this_calculation": ["The learned potential PET-OMat, first guess at the structure, which DFT may not use (24 atoms): 11 s on 4 vCPUs (AMD EPYC).", "VASP, vdW-DF3-opt2 single point, 2 runs (24 atoms, spin-polarised, light settings): 2.4 min (12 k-points) and 3.1 min (18 k-points) on 32 vCPUs (AMD EPYC).", "The learned potential PET-OMat, finite-difference Hessian to precondition DFT's relaxation, 3 runs (24 atoms): 10 to 11 s each on 4 vCPUs (AMD EPYC), summing to 32 s.", "VASP, vdW-DF3-opt2 relaxation, 3 runs (24 atoms): from 5.7 min (12 k-points, 5 steps) to 7.4 min (12 k-points, 7 steps) on 32 vCPUs, summing to 20 min.", "VASP, vdW-DF3-opt2 single point with band energies (24 atoms, 36 k-points, bands at 151 k-points): 15 min on 32 vCPUs (AMD EPYC).", "Together these used 21 vCPU-hours."]}}